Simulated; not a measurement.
{"property": "migration barrier of a dopant or an impurity", "host": "ZrO2", "host_structure": "monoclinic", "guest": "Mn", "defect": "interstitial Mn", "charge": 2, "unpaired_electrons": 3, "choice_of_charge": "A rough first look in r²SCAN tried the charges +3, +2, +1 and 0. This one was taken as the lowest of those over part of the gap. It needn't be the stable one at a given Fermi level.", "definition": "The highest point of the lowest path that was found on which the guest can travel without end in at least one direction, counted from the defect's lowest form (a form is a relaxed local minimum), at a fixed charge and spin. As for diffusion in equilibrium, the path needn't pass through that form, though a guest that starts there has to get out of it first. The guest may take a host atom's site while that atom stays beside it (within 3.3 Å for the lowest form, unless the path has a lower one, and about 4.7 Å on the way, or 0.3 Å more in the larger cell). It leaves out the energy to form the defect, and any trapping at others.", "method": "Plane-wave PAW DFT in our DFT code, on the host's r²SCAN lattice, with the supercell fixed and all atoms free. Forms were relaxed from many starts and joined by climbing-image elastic bands, in r²SCAN at 420 eV, in 96 sites with one mean-value k-point. The search then went on from its low forms and hops in 240 sites with the Γ point. In all it took 328 relaxations and 225 bands in r²SCAN. r²SCAN's barrier is from single points on the deciding structures, at 520 eV with one mean-value k-point. HSE06's adds to each of those the change from r²SCAN to HSE06 in the 96-site cell, where both relaxed the forms and the bands. HSE06 had no search of its own. The number of unpaired electrons was held, and a path on which it changes could be lower. A charged cell has a uniform background, and no correction, which would nearly cancel in a barrier. There is no zero-point, thermal, spin–orbit or added dispersion term.", "known_errors": "Against measured barriers of interstitials, r²SCAN missed 13 in covalent semiconductors, mostly silicon, by 0.11 eV on average (at worst 0.75 too low); 5 of H, Li and He in TiO₂, SnO₂ and In₂O₃ by 0.42 eV on average (at worst 1.15 too low); and 10 loosely measured ones, most in nitrides, by 0.43 eV on average (at worst 1.15 too low). HSE06 did about as well. None was of a halogen or in HfO₂, ZrO₂ or Al₂O₃, and a measured barrier can include trapping or be along a harder direction. The search can miss a lower form or path. A second one, with other random starts and twice the effort, moved 3 of 97 barriers by over 0.1 eV. VASP, on the same structures, came within 0.02 eV of 18 r²SCAN barriers of closed-shell defects in hosts with a gap, on average, and 0.11 at worst.", "doubts": ["Some of these results are doubtful; see the notes after them."], "migration_barrier_eV": {"r2SCAN": 3.13, "HSE06": 3.19}, "r2SCAN_barrier_is_for_travel": "along [1 0 1]", "directions": {"about": "These are r²SCAN's as relaxed, and those by extent count from form A. Directions and planes are in the conventional cell, and stand for their equivalents, which together may span more dimensions than one path does. All but the lowest had a lighter search, and so are upper bounds.", "r2SCAN_barriers_by_extent_of_travel_eV": {"along [1 0 1]": 3.13, "in all three dimensions": 3.51}}, "path": {"about": "Structures and energies here are r²SCAN's as relaxed, before the final single points, and energies count from form A. A letter stands for all of a form's copies by symmetry, and a hop may be taken either way. Up to five of the lowest forms are listed, with those on the path. Other atoms than those named may lie well off their sites.", "forms": {"A": {"r2SCAN_energy_eV": 0.0, "is": "Mn between the sites. Nearest to the guest are 4 O at 1.88 to 1.90 Å."}, "B": {"r2SCAN_energy_eV": 1.88, "is": "Mn between the sites. Nearest to the guest are 5 O at 1.87 to 2.01 Å."}, "C": {"r2SCAN_energy_eV": 1.92, "is": "Mn between the sites, with a displaced Zr atom 2.6 Å from it. Nearest to the guest are 4 O at 1.81 to 2.03 Å."}, "D": {"r2SCAN_energy_eV": 2.06, "is": "Mn between the sites. Nearest to the guest are 4 O at 1.86 to 1.93 Å."}, "E": {"r2SCAN_energy_eV": 2.49, "is": "Mn between the sites, with a displaced Zr atom 2.5 Å from it. Nearest to the guest are 4 O at 1.82 to 2.05 Å."}, "F": {"r2SCAN_energy_eV": 2.62, "is": "Mn between the sites, with a displaced Zr atom 2.5 Å from it. Nearest to the guest are 4 O at 1.84 to 1.97 Å."}}, "hops": [{"hop": 1, "between": ["A", "F"], "largest_moves": "Mn by 2.7 Å and Zr by 1.6 Å", "r2SCAN_energies_along_it_eV": [0.0, 0.89, 1.4, 1.87, 2.91, 3.12, 3.04, 2.74, 2.62]}, {"hop": 2, "between": ["F", "C"], "largest_moves": "Mn by 1.6 Å", "r2SCAN_energies_along_it_eV": [2.62, 3.13, 2.61, 2.09, 1.92], "is_the_highest": true, "its_moments_or_occupations_change_on_the_way": true}, {"hop": 3, "between": ["A", "C"], "largest_moves": "Mn by 2.7 Å and Zr by 1.5 Å", "r2SCAN_energies_along_it_eV": [0.0, 0.74, 1.37, 1.85, 2.4, 2.55, 2.83, 2.24, 1.92]}], "a_sequence_of_hops_that_repeats": [1, 2, 3], "at_the_highest_saddle": "Nearest to the guest are 3 O at 1.86 to 2.09 Å and 2 O at 2.29 Å."}, "other_spins_with_energies_over_this_lowest_form": [{"unpaired_electrons": 5, "lowest_form_eV": {"r2SCAN": 0.62, "HSE06": 0.3}, "top_of_its_path_eV": {"r2SCAN": 2.84, "HSE06": 2.46}}, {"unpaired_electrons": 1, "lowest_form_eV": {"r2SCAN_in_the_smaller_cell": 0.81}, "top_of_its_path_eV": {"r2SCAN_in_the_smaller_cell": 3.79}}], "r2SCAN_as_relaxed_by_sites_in_the_supercell_eV": {"96": 3.15, "240": 3.13, "96, for the larger cell's form and saddle": 3.15}, "structures": {"about": "The cells are the host's r²SCAN ones. The atoms are those within 4.5 Å of the guest, in Å from it, as r²SCAN relaxed them. The saddle needn't lie beside the lowest form.", "space_group": "P2_1/c (14)", "conventional_cell_ang": [[5.154, 0.0, 0.0], [0.0, 5.226, 0.0], [-0.872, 0.0, 5.259]], "supercell_ang": [[-3.41, 10.451, -10.518], [3.41, 10.451, 10.518], [14.59, 0.0, 5.259]], "lowest_form": ["Mn 0.00 0.00 0.00", "O -0.04 0.82 -1.70", "O 0.04 -0.81 1.70", "O 0.46 -1.66 -0.80", "O -0.46 1.66 0.80", "Zr 1.91 -0.22 -1.66", "Zr -1.91 0.22 1.66", "O -2.36 -1.27 0.14", "O 2.36 1.27 -0.14", "Zr 1.31 -2.48 1.10", "Zr -1.31 2.48 -1.10", "O 2.84 -1.28 0.07", "O -2.84 1.28 -0.07", "Zr -1.29 -2.87 -1.11", "Zr 1.29 2.87 1.11", "O -1.89 -1.34 -2.49", "O 1.89 1.34 2.49", "O -0.47 -3.47 0.82", "O 0.47 3.47 -0.82", "O -0.97 0.87 3.45", "O 0.97 -0.87 -3.45", "Zr -3.50 -0.22 -1.51", "Zr 3.50 0.22 1.51", "Zr 0.81 -0.19 3.73", "Zr -0.81 0.19 -3.73", "O 2.34 -1.36 2.71", "O -2.34 1.36 -2.71", "O -2.81 -1.33 2.78", "O 2.81 1.33 -2.78", "O 3.35 -1.40 -2.58", "O -3.35 1.40 2.58"], "highest_saddle": ["Mn 0.00 0.00 0.00", "O 1.19 -1.25 -0.69", "O 0.63 1.55 -0.91", "O -1.25 -0.69 -1.53", "O 0.01 1.48 1.74", "O 0.37 -1.01 2.02", "Zr -1.62 0.21 1.85", "O -2.37 1.02 0.18", "O -1.85 -1.67 1.14", "Zr 2.17 0.38 -1.90", "O 2.84 1.02 0.10", "Zr 1.69 2.57 0.79", "Zr -0.16 -2.24 -2.25", "Zr 1.65 -2.69 0.83", "Zr -3.02 0.34 -1.78", "O -1.87 1.89 -2.48", "Zr 1.27 0.37 3.47", "O 1.43 -1.10 -3.26", "Zr -0.15 3.01 -2.26", "O 0.48 -3.72 -0.80", "O 3.36 -1.58 1.12", "O 0.97 1.43 -3.49", "Zr -1.02 -2.44 3.07", "O 2.37 1.90 2.73", "O 0.98 4.05 -0.58", "O 0.05 -3.80 1.84", "O -2.72 1.79 2.71", "O 3.89 -0.68 -1.56", "O -1.82 3.67 1.15", "O -2.23 -0.71 3.65", "O -4.17 -1.19 -0.57", "Zr -0.99 3.11 3.06"]}, "notes_on_the_results": {"doubts": ["If the spin changes on the way, to 5 unpaired electrons, the barrier in r²SCAN could be as low as 2.84 eV. The crossing between the spins wasn't calculated.", "If the spin changes on the way, to 5 unpaired electrons, the barrier in HSE06 could be as low as 2.46 eV. The crossing between the spins wasn't calculated."]}, "warnings_in_any_run_including_those_set_aside": {"cutoff_below_recommended": "The cutoff of 420 eV is below the recommended 500 eV.", "changed_orbitals": "An atom's p, d or f electrons moved to other orbitals or atoms between two SCF runs.", "changed_spin": "The magnetic moment of an atom or the cell changed by 0.4 Bohr magnetons between two SCF runs.", "neb_electronic_states": "The barrier may be based on energies from two different electronic states.", "barrier_in_doubt": "The barrier may be inaccurate.", "neb_end_point": "The last end point has a residual force of 0.134 eV/Å, so the barrier from this end point is underestimated."}, "run_times": ["a first look at one charge, with several r²SCAN relaxations side by side, in our DFT code (97 atoms): 738 s on 16 vCPUs (AMD EPYC).", "a stretch of the search, which is many r²SCAN relaxations and elastic bands, in our DFT code, 20 runs (97 to 241 atoms): 803 to 8,984 s each on 16 vCPUs (AMD EPYC, Intel Xeon).", "r²SCAN single point, in our DFT code, 10 runs (97 atoms): 21 to 63 s each on 16 vCPUs (AMD EPYC, Intel Xeon).", "r²SCAN single point, at the higher cutoff and on the finer mesh, in our DFT code, 9 runs (241 atoms): 142 to 191 s each on 16 vCPUs (AMD EPYC).", "relaxations in r²SCAN and then in HSE06, in our DFT code, 2 runs (97 atoms): 198 to 328 s each on 16 vCPUs (AMD EPYC).", "elastic bands in r²SCAN and then in HSE06, with their ends' relaxations, in our DFT code, 7 runs (97 atoms): 810 to 2,034 s each on 16 vCPUs (AMD EPYC).", "HSE06 single point, in our DFT code, 2 runs (97 atoms): 147 to 175 s each on 16 vCPUs (AMD EPYC)."]}